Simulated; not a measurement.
{"formula": "Sr3BiP", "space_group": "P2_1/c", "property": "band gap", "method": {"name": "HSE06, without phonons or spin–orbit coupling, but for the values that name the coupling", "program": "dft", "known_error": "In our tests on 56 compounds of Tl, Pb or Bi, HSE06 without spin–orbit coupling missed the measured gap by 0.5 eV on average, and was usually too wide."}, "notes": ["HSE06's band edges were sought on its k-mesh, at points where the ground state's bands lie at or near their edges, and where its own levels pointed to a narrower gap. So a place that symmetry doesn't fix is usually taken from those bands, and is only rough.", "The change that spin–orbit coupling makes to the gap is from HSE06 made self-consistent with it.", "In our tests on 16 gaps under 4 eV, HSE06 with the coupling was 0.2 eV narrower than measured on average, and it can be 1 eV narrower in an ionic crystal.", "Coordinates of k are in the reciprocal axes of the conventional cell."], "caution": "The crystal's structure or ground state is in some doubt; see the notes after the results.", "structure": {"cell": {"a": 9.275, "b": 8.483, "c": 8.976, "beta": 99.44}, "sites": [["Sr", "4e", 0.0485, 0.0004, 0.2171], ["Sr", "4e", 0.2571, 0.6123, 0.078], ["Sr", "4e", 0.3673, 0.2044, 0.9795], ["Bi", "4e", 0.4104, 0.5657, 0.7637], ["P", "4e", 0.0597, 0.2178, 0.5089]], "relaxed_in": "r²SCAN+rVV10", "starting_structure": "a calculated one from the Alexandria database"}, "values": {"band_gap_eV": 0.94, "gap_type": "indirect", "valence_top_at": "near k = (0.25, 0, −0.22)", "conduction_bottom_at": "Γ", "least_direct_gap_eV": 0.99, "least_direct_gap_at": "Γ", "band_gap_with_spin_orbit_eV": 0.64, "least_direct_gap_with_spin_orbit_eV": 0.77}, "ground_state": {"method": "r²SCAN+rVV10", "program": "dft", "energy_above_hull_meV_per_atom": 62, "band_gap_eV": 0.81, "band_gap_with_spin_orbit_eV": 0.58, "magnetic_order": "none"}, "notes_on_the_results": {"notes": ["At their nearest, the two edges' k-points lie 0.21 Å⁻¹ apart.", "The coupling changes the ground state's gap by at most a third, and on average narrows its direct gaps by under a third of the least one, so the bands are taken not to be inverted by it.", "The remaining notes are on the crystal's structure and ground state.", "The crystal lies 62 meV per atom above another structure of this formula, one built by analogy with a form of Ca₃BiP, in space group Pnma."]}, "run_times": {"this_property": ["HSE06 single point with band energies, 2 runs (20 atoms): 44 s (18 k-points, bands at 8 k-points) and 49 s (3×3×3 k-mesh, bands at 9 k-points) on 32 vCPUs (Intel Xeon).", "HSE06 single point with band energies (20 atoms, 6 k-points, bands at 8 k-points): 24 s on 16 vCPUs (AMD EPYC).", "HSE06+SOC single point with band energies (20 atoms, 18 k-points, bands at 1 k-point): 3.3 min on 32 vCPUs (Intel Xeon).", "Together these used 2.7 vCPU-hours."]}}